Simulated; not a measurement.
{"formula": "BaSr2CoF8", "space_group": "P2/m", "property": "orbital make-up of the electronic states", "method": {"name": "r²SCAN+U (U = 2.3 eV on Co), with Löwdin's projections of the states", "program": "our DFT code", "known_error": "In our tests on eleven compounds of Cr to Ni, VASP's U, which acts on other orbitals than our DFT code's, gave the d states 1 to 9 points more of the valence edge, in one made the lowest empty state another band's, and moved the d states' centre up by up to 0.4 eV and the anion's p down by up to 0.6 in the five where those were compared, while another choice of orbitals often changes a share by 10 to 60% of itself."}, "notes": ["Our DFT code projects the states on free atoms' orbitals, made orthogonal by Löwdin's method, and our own script averages over energy, so counts and shares are approximate.", "A shell's centre is the mean energy of the middle 80% of its filled states, over all its element's atoms, and its marks are the means around their 10% and 90% points. Its count includes its share of the bonds, so a formally empty shell has one too.", "What a shell has below the lowest energy that is counted, as in the 2s bands of N, O and F, is left out, so its count can be short.", "Energies are from the valence-band top, and states are counted down to −12 eV, or −17 for Ba 5p. A shell may have gaps between its marks, so its centre is a mean and needn't be a level. Weight in a distant band can pull a mark far out, and the centre too.", "The U lowers the filled states of the shell that it acts on and raises the empty ones, so these figures depend on its size.", "The shares of the highest filled and the lowest empty state are means over any states that are degenerate with them. Those within 0.3 eV can differ, since a flatter band nearby can outweigh that state.", "The rest of the states lies in shells that aren't named, such as most elements' outer s, or in no orbital, as between the atoms. Most metals' empty p shells aren't projected on, so their neighbours' counts and shares take in part of that weight.", "The empty d shells of Ba and Sr are projected on for the shares, and not for the counts.", "The d shells of Ba and Sr are wide enough to take in part of the neighbours' states, so their weight in the filled states can be too high.", "These states are calculated without spin–orbit coupling, which would split Ba 5p.", "The remaining notes are on the crystal's structure and ground state.", "In our tests on five chlorides and bromides, the gap in r²SCAN with a U was up to 1.5 eV too narrow. We have tested no fluoride, whose gap may be several eV too narrow.", "r²SCAN+U can choose the wrong magnetic order, or give one to a crystal that really has none."], "caution": "The crystal's structure or ground state is in some doubt; see the notes after the results.", "structure": {"cell": {"a": 4.215, "b": 7.946, "c": 5.637, "beta": 95.58}, "sites": [["Ba", "1a", 0, 0, 0], ["Sr", "2l", 0.5, 0.2692, 0.5], ["Co", "1b", 0, 0.5, 0], ["F", "2m", 0.4756, 0, 0.7299], ["F", "2n", 0.4183, 0.5, 0.2193], ["F", "4o", 0.0418, 0.2871, 0.7595]], "relaxed_in": "r²SCAN+U (U = 2.3 eV on Co)", "starting_structure": "a calculated one from the Alexandria database"}, "values": {"filled_shells": {"Ba 5p": {"electrons_per_atom": 5.9, "centre_eV": -9.98, "lower_mark_eV": -10.2, "upper_mark_eV": -8.1}, "Co 3d": {"electrons_per_atom": 7.1, "centre_eV": -1.97, "lower_mark_eV": -4.5, "upper_mark_eV": 0.0}, "F 2p": {"electrons_per_atom": 5.8, "centre_eV": -2.77, "lower_mark_eV": -3.9, "upper_mark_eV": -1.7}}, "shares_within_0.3_eV_of_the_valence_band_top_percent": {"Co 3d": 88, "F 2p": 11}, "shares_within_0.3_eV_of_the_conduction_band_bottom_percent": {"Co 3d": 94, "F 2p": 2, "the rest": 3}, "shares_of_the_highest_filled_state_percent": {"Co 3d": 87, "F 2p": 12}, "shares_of_the_lowest_empty_state_percent": {"Co 3d": 90, "F 2p": 2, "the rest": 7}}, "ground_state": {"method": "r²SCAN+U", "program": "our DFT code", "energy_above_hull_meV_per_atom": 87, "magnetic_order": "antiferromagnetic"}, "notes_on_the_results": {"notes": ["The highest energy at which Ba 5p holds most of the states is −9.84 eV, and the next band begins 5.05 eV above that.", "The remaining notes are on the crystal's structure and ground state.", "The electrons with a U may settle in several states, and this is the lowest that a search found in this cell."]}, "run_times": {"this_property": ["Our DFT code, r²SCAN+U single point with density of states, 2 runs (24 atoms, 5×5×5 k-mesh, 10×10×10 k-mesh for the density of states, spin-polarised): 2.0 to 5.2 min each on 16 vCPUs (AMD EPYC).", "Of these, the runs added for the analysis of the shells (methods run: r²SCAN+U) used 83 vCPU-minutes.", "Of these, the runs added for the analysis of the band edges (methods run: r²SCAN+U) used 31 vCPU-minutes.", "A calculation may also rest on runs that weren't added for it."]}}